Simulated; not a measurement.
{"formula": "C9H12N4O2S", "space_group": "C2/m", "property": "orbital make-up of the electronic states", "method": {"name": "r²SCAN+rVV10, with Löwdin's projections of the states", "program": "our DFT code", "known_error": "In our tests on 61 crystals, our DFT code and VASP agreed within 0.05 eV on a centre and 1 point on a share nine times in ten, but another choice of orbitals often changes a share by 10 to 60% of itself, and typically moves a centre by 0.1 eV, or by 0.3 for an early metal's d and 0.7 for a metal's p."}, "notes": ["Our DFT code projects the states on free atoms' orbitals, made orthogonal by Löwdin's method, and our own script averages over energy, so counts and shares are approximate.", "A shell's centre is the mean energy of the middle 80% of its filled states, over all its element's atoms, and its marks are the means around their 10% and 90% points. Its count includes its share of the bonds, so a formally empty shell has one too.", "Energies are from the valence-band top, and states are counted down to −12 eV. A shell may have gaps between its marks, so its centre is a mean and needn't be a level. Weight in a distant band can pull a mark far out, and the centre too.", "The shares of the highest filled and the lowest empty state are means over any states that are degenerate with them. Those within 0.3 eV can differ, since a flatter band nearby can outweigh that state.", "The rest of the states lies in shells that aren't named, such as most elements' outer s, or in no orbital, as between the atoms.", "The remaining notes are on the crystal's structure and ground state.", "In a crystal of molecules, the gap in r²SCAN+rVV10 was typically 35 to 45% narrower than by G₀W₀ in our tests."], "caution": "Some of these results are doubtful; see the notes after them.", "values": {"filled_shells": {"C 2p": {"electrons_per_atom": 2.5, "centre_eV": -5.56, "lower_mark_eV": -9.3, "upper_mark_eV": -2.5}, "H 1s": {"electrons_per_atom": 0.6, "centre_eV": -5.75, "lower_mark_eV": -10.0, "upper_mark_eV": -3.2}, "O 2p": {"electrons_per_atom": 4.4, "centre_eV": -4.23, "lower_mark_eV": -8.0, "upper_mark_eV": -1.7}, "N 2p": {"electrons_per_atom": 3.7, "centre_eV": -5.24, "lower_mark_eV": -10.5, "upper_mark_eV": -1.2}, "S 3p": {"electrons_per_atom": 4.3, "centre_eV": -1.32, "lower_mark_eV": -4.9, "upper_mark_eV": 0.0}}, "shares_within_0.3_eV_of_the_valence_band_top_percent": {"S 3p": 84, "O 2p": 7, "N 2p": 4, "C 2p": 2, "H 1s": 1, "the rest": 2}, "shares_within_0.3_eV_of_the_conduction_band_bottom_percent": {"C 2p": 57, "N 2p": 18, "S 3p": 11, "O 2p": 5, "H 1s": 4, "the rest": 5}, "shares_of_the_highest_filled_state_percent": {"S 3p": 84, "O 2p": 7, "N 2p": 5, "C 2p": 2, "H 1s": 1, "the rest": 2}, "shares_of_the_lowest_empty_state_percent": {"C 2p": 57, "N 2p": 18, "S 3p": 11, "O 2p": 6, "H 1s": 4, "the rest": 4}}, "structure": {"cell": {"a": 17.511, "b": 6.443, "c": 10.937, "beta": 119.59}, "sites": [["C", "4i", 0.0642, 0, 0.3977], ["C", "4i", 0.0904, 0, 0.945], ["C", "4i", 0.188, 0, 0.0269], ["C", "4i", 0.2088, 0, 0.5853], ["C", "4i", 0.234, 0, 0.1729], ["C", "4i", 0.3181, 0, 0.0273], ["C", "4i", 0.3257, 0, 0.2405], ["C", "4i", 0.3429, 0, 0.8195], ["C", "4i", 0.3814, 0, 0.3962], ["H", "4i", -0.0015, 0, 0.3848], ["H", "4i", 0.063, 0, 1.0153], ["H", "4i", 0.2003, 0, 0.2336], ["H", "4i", 0.2179, 0, 0.7816], ["H", "4i", 0.3431, 0, 0.45], ["H", "4i", 0.4337, 0, 0.0264], ["H", "8j", 0.0667, 0.1367, 0.8771], ["H", "8j", 0.0749, 0.1389, 0.3511], ["H", "8j", 0.0758, 0.3642, 0.5717], ["O", "4i", 0.123, 0, 0.5473], ["O", "4i", 0.2375, 0, 0.5056], ["N", "4i", 0.2307, 0, 0.9529], ["N", "4i", 0.2548, 0, 0.7312], ["N", "4i", 0.3679, 0, 0.1668], ["N", "4i", 0.3671, 0, 0.9589], ["S", "4i", 0.4215, 0, 0.7752]], "relaxed_in": "r²SCAN+rVV10", "starting_structure": "a measured one from the Crystallography Open Database"}, "ground_state": {"method": "r²SCAN+rVV10", "program": "our DFT code", "energy_above_hull_meV_per_atom": 173, "magnetic_order": "none"}, "notes_on_the_results": {"notes": ["What a shell has below the lowest energy that is counted, as in the 2s bands of N, O and F, is left out, so its count can be short. That limit may run through a band here, so the marks and centres of H 1s and N 2p may depend on it.", "The remaining notes are on the crystal's structure and ground state.", "Its volume ends 8% smaller than in the measured structure from which it began. The calculation leaves out thermal and zero-point expansion."]}, "run_times": {"this_property": ["Our DFT code, r²SCAN+rVV10 single point with density of states (56 atoms, 5×5×5 k-mesh, 10×10×10 k-mesh for the density of states): 2.5 min on 16 vCPUs (AMD EPYC)."]}}